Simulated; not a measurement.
{"formula": "SrAu3Zn", "space_group": "I4mm", "property": "plasma frequency and Fermi velocity", "method": {"name": "r²SCAN", "program": "The DFT code and BoltzTraP2 26.3.1", "known_error": "In our tests on 28 metals, its plasma frequencies missed the measured ones by 13% in the median and were mostly too high, most of all in the magnets Fe and FeSn, at 1.7 and 2.6 times the measured."}, "notes": ["BoltzTraP2 interpolated the bands from 399 irreducible k-points. The sums over the Fermi surface are at 300 K, without spin–orbit coupling. The plasma frequency is Drude's, unscreened. All electrons are taken to have one mean free path λ, which isn't calculated. Correlations that make electrons heavier are left out."], "values": {"plasma_frequency_eV": 5.43, "rms_fermi_velocity_1e5_m_per_s": 8.25, "resistivity_times_mean_free_path_1e-16_ohm_m2": 14.5, "lowest_plasma_frequency_eV": 4.21, "highest_plasma_frequency_eV": 5.95, "resistivity_times_mean_free_path_along_best_axis_1e-16_ohm_m2": 12.6, "resistivity_times_mean_free_path_along_worst_axis_1e-16_ohm_m2": 20.5}, "structure": {"cell": {"a": 4.623, "c": 10.344}, "sites": [["Sr", "2a", 0, 0, 0], ["Au", "2a", 0, 0, 0.3986], ["Au", "4b", 0, 0.5, 0.2435], ["Zn", "2a", 0, 0, 0.6371]], "relaxed_in": "r²SCAN", "starting_structure": "a calculated one from the Alexandria database"}, "ground_state": {"method": "r²SCAN", "program": "dft", "energy_above_hull_meV_per_atom": 56, "magnetic_order": "none"}, "notes_on_the_results": {"notes": ["The plasma frequency is 5.95 eV in the ab plane and 4.21 along c, with a root mean square of 5.43. On their own k-mesh, these sums have 0.37 states per eV and atom at the Fermi level.", "The resistivity times λ is 12.6 × 10⁻¹⁶ Ω m² in the ab plane and 20.5 along c, with a harmonic mean of 14.5."]}, "run_times": {"this_property": ["r²SCAN single point with band energies, 4 runs (5 atoms, 400 k-points): from 24 s (bands at 66 k-points) to 63 s (bands at 320 k-points) on 4 vCPUs (AMD EPYC), summing to 2.8 min.", "r²SCAN single point with band energies (5 atoms, 400 k-points, bands at 399 k-points): 15 s on 16 vCPUs (AMD EPYC).", "BoltzTraP2, band interpolation and Boltzmann transport, 3 runs (5 atoms): from 10 s (4 bands, 66 irreducible k-points) to 15 s (5 bands, 399 irreducible k-points) on 4 vCPUs (AMD EPYC), summing to 36 s.", "Together these used 18 vCPU-minutes."]}}